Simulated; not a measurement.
{"series": "Permittivity and gap: anatase TiO₂ with 1 Er for Ti in 16 formula units, made neutral, in the lowest arrangement found, stress-free", "what_changes": "what makes it neutral", "about": "These values are gathered from the members' own records, and the series may have further members that aren't given here. A pair of members is compared in the methods that have both. The methods disagree on it if two put it in opposite orders, each by more than any stated margin, and it's otherwise too close to tell if one is within that margin. Signs are counted likewise. A percentage is null where the mean size is within the margin. Agreement between methods doesn't show that they're right.", "quantities": [{"quantity": "1000 over the mean static permittivity", "methods_and_checks": ["DFT in VASP at 0 K, in small ordered cells, from structures that the learned potential PET-MAD proposed. Each functional has its own relaxations. A ferroelectric cell's permittivity is that of one frozen domain. So a dopant or strain that makes it more polar can lower it here, and yet raise it at room temperature, by bringing the Curie point nearer. No such permittivity has a check against measurements. Of the checks against measurements that bear on such cells, r²SCAN+rVV10 passed 1 and missed 3, as the members' records say. It missed the check of changes with doping and alloying. A doped cell is one arrangement in one shape of cell, either of which can decide the sign of a change."], "agreement": {"margin": 0.4, "all methods": {"on_each_pair's_order": {"agree": 2, "disagree": 1}}, "PBEsol against r²SCAN+rVV10": {"on_each_pair's_order": {"agree": 2, "disagree": 0, "too_close_to_tell": 1}, "mean_difference": -1.5, "mean_absolute_difference_as_percent_of_the_mean_size": 7.1}}}, {"quantity": "the permittivity between fields of ±1 MV/cm along the most polarisable axis", "methods_and_checks": ["DFT in VASP at 0 K, in small ordered cells, from structures that the learned potential PET-MAD proposed. Each functional has its own relaxations. Of the checks against measurements that bear on such cells, r²SCAN+rVV10 passed none and missed 1, as the members' records say. A doped cell is one arrangement in one shape of cell, either of which can decide the sign of a change."], "agreement": {"margin": 2.2, "all methods": {"on_each_pair's_order": {"agree": 3, "disagree": 0}}, "PBEsol against r²SCAN+rVV10": {"on_each_pair's_order": {"agree": 3, "disagree": 0}, "mean_difference": 6.93, "mean_absolute_difference_as_percent_of_the_mean_size": 10.3}}}, {"quantity": "the gap, in eV", "methods_and_checks": ["DFT in VASP at 0 K, in small ordered cells, from structures that the learned potential PET-MAD proposed. Each functional has its own relaxations, but for the hybrids and any G₀W₀, which are on the r²SCAN+rVV10 structures. Of the checks against measurements that bear on such cells, HSE06 passed 1 and missed none, as the members' records say. A doped cell is one arrangement in one shape of cell, either of which can decide the sign of a change."], "agreement": {"margin": 0.02, "all methods": {"on_each_pair's_order": {"agree": 2, "disagree": 0, "too_close_to_tell": 1}}, "PBEsol against r²SCAN+rVV10": {"on_each_pair's_order": {"agree": 2, "disagree": 0, "too_close_to_tell": 1}, "mean_difference": -0.39, "mean_absolute_difference_as_percent_of_the_mean_size": 15.3}, "HSE06 against r²SCAN+rVV10": {"on_each_pair's_order": {"agree": 2, "disagree": 0, "too_close_to_tell": 1}, "mean_difference": 1.15, "mean_absolute_difference_as_percent_of_the_mean_size": 45.1}, "dielectric-dependent hybrid against r²SCAN+rVV10": {"on_each_pair's_order": {"agree": 2, "disagree": 0, "too_close_to_tell": 1}, "mean_difference": 1.05, "mean_absolute_difference_as_percent_of_the_mean_size": 41.0}}}]}